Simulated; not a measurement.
{"formula": "MnFeAl12", "space_group": "Amm2", "property": "magnetic moments under pressure", "method": {"name": "r²SCAN, from cells of slightly less and more volume with the shape and atoms relaxed, at 0 K", "program": "dft", "known_error": "In our tests of r²SCAN on three strongly magnetic metals, the net moment's fall with pressure was within 12% of the measured one in two of them, but three times too small in YFe₂, and in 29 crystals whose d ln m/d ln V was 1 or more, another meta-GGA found no magnetic order in half, and typically differed by a factor of two in the rest."}, "notes": ["The remaining notes are on the crystal's structure and ground state.", "r²SCAN puts the magnetic metals Cr, Fe and Co too low in energy beside many of their compounds, so one that has been made can seem unstable, most of all where that element is among its competing phases.", "r²SCAN can give a metal moments that are too large, or that the real one lacks, and can choose the wrong order."], "structure": {"cell": {"a": 8.72, "b": 7.449, "c": 6.405}, "sites": [["Mn", "2a", 0, 0, 0], ["Fe", "2b", 0.5, 0, 0.0773], ["Al", "4c", 0.1507, 0, 0.6819], ["Al", "4c", 0.3488, 0, 0.3909], ["Al", "4d", 0, 0.1827, 0.3279], ["Al", "4e", 0.5, 0.1828, 0.7484], ["Al", "8f", 0.2513, 0.1752, 0.0359]], "relaxed_in": "r²SCAN", "starting_structure": "a calculated one from the Materials Project"}, "values": {"log_moment_slope_with_log_volume": 11.7, "hydrostatic_bulk_modulus_GPa": 104}, "ground_state": {"method": "r²SCAN", "program": "dft", "energy_above_hull_meV_per_atom": 8, "magnetic_order": "antiferromagnetic"}, "notes_on_the_results": {"notes": ["With 2% less and more volume (steps of 0.02 in ln V), and the shape and atoms relaxed, in the same magnetic order, the pressure changes by +2.18 and −1.97 GPa, which is a bulk modulus of 104 GPa. Each 1% of volume changes a by 0.39%, b by 0.32% and c by 0.29%.", "The integral of the spin density's size, which is 0.17 μB per atom, changes by −24.34% when squeezed and by +22.30% when stretched, so d ln m/d ln V is 11.66."]}, "run_times": {"this_property": ["r²SCAN relaxation in a fixed cell, 7 runs (28 atoms, 240 k-points, spin-polarised): from 50 s (1 step) to 1.7 min (3 steps) on 16 vCPUs (AMD EPYC), summing to 8.5 min."]}}